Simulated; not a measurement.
{"formula": "Bi2NiPtO6", "space_group": "R3", "property": "surface energy and band edges", "of": {"face": "(1 1 -2 3)", "terminations": ["Pt, with O at 0.62 Å beneath it as cut", "Bi, with O at 0.42 Å beneath it as cut"]}, "method": {"name": "r²SCAN+U (U = 2.4 eV on Ni) on a slab, with HSE06 for the band edges that are marked so", "program": "dft"}, "notes": ["The slab's two sides differ, so its energy and stress are their means, and any pair of numbers is in the order of the terminations.", "With a U, the d or f electrons at a face may have several states, and no other was sought.", "The slab is bare and stoichiometric. A learned potential (PET-OMat) chose its cut and starting positions, from which r²SCAN+U relaxed it, with its middle held.", "The values leave out spin–orbit coupling.", "The remaining notes are on the crystal's structure and ground state.", "In our tests on oxides of divalent Mn or Ni, the gap in r²SCAN with a U was mostly too narrow, by up to 1.8 eV.", "r²SCAN+U can choose the wrong magnetic order, or give one to a crystal that really has none."], "caution": "Some of these results are doubtful; see the notes after them.", "structure": {"cell": {"a": 5.645, "c": 13.647}, "sites": [["Bi", "3a", 0, 0, 0], ["Bi", "3a", 0, 0, 0.4953], ["Ni", "3a", 0, 0, 0.2259], ["Pt", "3a", 0, 0, 0.7185], ["O", "9b", 0.097, 0.3536, 0.791], ["O", "9b", 0.0997, 0.7386, 0.2922]], "relaxed_in": "r²SCAN+U (U = 2.4 eV on Ni)", "starting_structure": "a calculated one from the Alexandria database", "slab": {"atoms": 100, "thickness_A": 24.0, "surface_cell": {"a": 5.6, "b": 9.75, "gamma": 106.4}}}, "values": {"mean_surface_energy_J_per_m2": null, "ionisation_energy_eV": null, "electron_affinity_eV": null}, "ground_state": {"method": "r²SCAN+U", "program": "dft", "energy_above_hull_meV_per_atom": 49, "magnetic_order": "antiferromagnetic"}, "notes_on_the_results": {"notes": ["The slab, or the cell that it's set against, may not have kept the crystal's state of spins and orbitals, since the slab has under a quarter of that cell's gap. So its figures are unreliable, and none is given as a value.", "The cut breaks 9.6 Bi–O (2.33 to 2.44 Å), 5.7 Pt–O (2.01 to 2.04 Å) and 3.8 Ni–O (2.04 to 2.11 Å) bonds per nm², for the two new faces together."], "on_the_method": {"known_error": "None applies, since it gives no value."}}, "run_times": {"this_property": ["The learned potential PET-OMat, first guess at the structure, which DFT may not use (20 atoms): 11 s on 4 vCPUs (AMD EPYC).", "The learned potential PET-OMat, screening and relaxations of candidate slabs, 8 runs: from 9 s (at most 96 atoms) to 5.8 min (at most 196 atoms, 4 faces) on 16 vCPUs (AMD EPYC), summing to 19 min.", "r²SCAN+U single point, 29 runs (spin-polarised): from 13 s (20 atoms, 56 k-points) to 30 min (60 atoms, 100 k-points, cell with vacuum) on 16 vCPUs, summing to 3.6 h.", "r²SCAN+U single point, 7 runs (spin-polarised, cell with vacuum): from 18 min to 29 min (both of those: 100 atoms, 60 k-points) on 32 vCPUs (Intel Xeon), summing to 2.6 h.", "r²SCAN+U relaxation in a fixed cell, 5 runs (spin-polarised, cell with vacuum): from 1.8 min (100 atoms, 4 k-points, 6 steps) to 25 min (100 atoms, 28 k-points, 11 steps) on 16 vCPUs, summing to 56 min.", "r²SCAN+U relaxation in a fixed cell (160 atoms, 16 k-points, spin-polarised, cell with vacuum, 6 steps): 20 min on 32 vCPUs (Intel Xeon).", "r²SCAN+U single point with band energies (160 atoms, 30 k-points, bands at 14 k-points, spin-polarised, cell with vacuum): 29 min on 32 vCPUs (Intel Xeon).", "r²SCAN+U single point with band energies (20 atoms, 32 k-points, bands at 1 k-point, spin-polarised): 15 s on 16 vCPUs (Intel Xeon).", "HSE06 single point, 2 runs (spin-polarised): 53 s (20 atoms, 32 k-points) and 24 min (60 atoms, 12 k-points, cell with vacuum) on 16 vCPUs.", "HSE06 single point, out of memory (100 atoms, 6 k-points, spin-polarised, cell with vacuum): 69 s on 16 vCPUs (Intel Xeon).", "Together these used 195 vCPU-hours.", "These runs were for 8 cuts of its faces together."]}}